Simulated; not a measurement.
{"formula": "Rb2SiO3", "space_group": "P2_1/c", "property": "spin–orbit splittings at the band edges", "method": {"name": "r²SCAN with spin–orbit coupling", "program": "dft", "known_error": "In our tests on 11 semiconductors with no atom heavier than tellurium, r²SCAN's split-off energies were typically 5% under the measured ones (in Carrier and Wei, arXiv:cond-mat/0403409), while its gaps are usually too narrow, and its spin splittings have had only one test against measurement (Sakano et al., arXiv:1205.3005)."}, "notes": ["The bands, and so the gap, were made self-consistent with spin–orbit coupling, with no atom moved.", "The crystal has an inversion, which with time reversal keeps every level twofold, so no band's spins are split.", "Coordinates of k are in the reciprocal axes of the conventional cell.", "The remaining notes are on the crystal's structure and ground state.", "The gap in r²SCAN is typically 20 to 30% too narrow, by our tests."], "values": {"r²SCAN_gap_without_the_coupling_eV": 4.2, "r²SCAN_gap_with_the_coupling_eV": 4.2, "valence_top_at": "near k = (0, 0.33, 0.17)", "conduction_bottom_at": "Γ", "valence_spin_splitting_meV": 0, "valence_spin_splitting_coefficient_α_eV_Å": 0, "conduction_spin_splitting_meV": 0, "conduction_spin_splitting_coefficient_α_eV_Å": 0}, "structure": {"cell": {"a": 6.528, "b": 13.294, "c": 16.369, "beta": 107.73}, "sites": [["Rb", "4e", 0.006, 0.1105, 0.4167], ["Rb", "4e", 0.1091, 0.1205, 0.8629], ["Rb", "4e", 0.1273, 0.6937, 0.3038], ["Rb", "4e", 0.2787, 0.5858, 0.5302], ["Rb", "4e", 0.3457, 0.5106, 0.7801], ["Rb", "4e", 0.4385, 0.6528, 0.9937], ["Si", "4e", 0.1681, 0.1271, 0.6356], ["Si", "4e", 0.2715, 0.1522, 0.1045], ["Si", "4e", 0.4563, 0.2447, 0.2834], ["O", "4e", 0.0598, 0.5938, 0.8552], ["O", "4e", 0.1061, 0.0652, 0.1113], ["O", "4e", 0.1341, 0.2391, 0.5853], ["O", "4e", 0.2785, 0.0511, 0.5855], ["O", "4e", 0.2981, 0.7305, 0.6643], ["O", "4e", 0.3086, 0.1969, 0.336], ["O", "4e", 0.3355, 0.1505, 0.7342], ["O", "4e", 0.3982, 0.1344, 0.036], ["O", "4e", 0.4534, 0.1695, 0.2009]], "relaxed_in": "r²SCAN", "starting_structure": "a measured one from the Crystallography Open Database"}, "ground_state": {"method": "r²SCAN", "program": "dft", "energy_above_hull_meV_per_atom": 0, "magnetic_order": "none"}, "notes_on_the_results": {"notes": ["Without the coupling, neither edge is a threefold level that lies clear of the other bands, so no split-off energy is given."]}, "run_times": {"this_property": ["r²SCAN+SOC single point with band energies (72 atoms, 8 k-points, with a search for the band edges over many further k-points): 1.8 min on 16 vCPUs (Intel Xeon)."]}}